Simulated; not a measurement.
{"formula": "As2Se3", "space_group": "P2_1/c", "property": "a dopant's or impurity's charge states, levels and formation energy", "of": {"defect": "Sb on As's site", "site": ["As", "4e", 0.108, 0.1757, 0.4892]}, "series": ["Guests on As's site in As2Se3 (P2_1/c)", "Sb on As's site in different crystals"], "results": {"r²SCAN+rVV10": {"method": {"name": "r²SCAN+rVV10 supercell at one k-point, searched from several starting structures in PBEsol, corrected for its size, and set against HSE06's band edges, with the energies of the states that are stable or nearly so from a larger supercell of 120 atoms at four k-points", "program": "VASP 6.6.1 for the supercells and the alignment of the band edges, and our DFT code for the host's permittivities, gap in HSE06 and competing phases, with our own scripts for the search, the relaxations and the size correction", "known_error": "As it's run here, against 16 measured levels of s and p elements on a site (12 in Si or Ge), this method was 0.09 eV off on average, or 7% of the gap (34% at worst), where guessing mid-gap is 31% off. That passed our mark. It gave no value for 2 more. The tests of the method as it's run here weren't blind: the calculation, and our rules for which values count, were refined after results on those cases had been seen, though nothing was fitted to them. Formation energies were checked only for 8 interstitial 3d metals in Si, and were 0.43 eV (16%) from measured ones on average, and mostly too low.", "formation_energies": "They are VASP's, all shifted by under 0.01 eV, which is our DFT code's difference from it on single points at a charge of 0, each with its own elements. That is because VASP's PAW files here are lighter."}, "values": {"host_band_gap_in_HSE06_eV": 2.0, "stable_charges": [0], "transition_levels": [], "formation_energy_with_fermi_level_at_valence_band_top_eV": {"0": 0.11, "-2": 4.11}, "formation_energy_with_fermi_level_in_mid_gap_eV": 0.11, "growth_for_these_energies": {"favours_the_defect": "most", "chemical_potentials_from_elements_at_0_K_eV": {"Sb": -0.38, "As": 0.0}, "in_equilibrium_with": ["solid Sb₂Se₃ from the Materials Project"]}}, "bader_charges": {"method": "Bader's partition of r²SCAN+rVV10's density in our DFT code, on VASP's structures and spins, in units of e. They are usually much smaller than formal charges.", "by_the_cell's_charge": {"0": {"guest": 0.94, "atom_that_it_replaces": 0.53, "nearest_neighbours": [{"element": "Se", "count": 3, "mean_charge": -0.48, "in_the_perfect_crystal": -0.36}]}}}, "second_code": {"method": "Our DFT code repeated the stable states in r²SCAN+rVV10 as single points on VASP's structures and spins, with its own PAW files and its own energies of the elements. It then searched each for a lower electronic state, with the spin free and the atoms held. The structures, the band edges, any change in a larger supercell and any hydrogen-like estimate are taken from the first calculation, so those aren't checked.", "formation_energy_from_the_elements_in_mid_gap": {"VASP_eV": -0.27, "dft_eV": -0.27, "difference_as_percent": 0.7}, "search_by_charge": {"0": "It found no state more than 0.05 eV lower."}}}, "HSE06": {"method": {"name": "HSE06 supercell at one k-point, with the atoms relaxed from where r²SCAN+rVV10 left them after a search in PBEsol, and corrected for its size, with r²SCAN+rVV10's changes of energy in a larger supercell of 120 atoms at four k-points", "program": "Our DFT code, after the semilocal runs in VASP 6.6.1, with our own scripts for the search, the relaxations and the size correction", "known_error": "As it's run here, against 18 measured levels of s and p elements on a site (13 in Si or Ge), this method was 0.08 eV off on average, or 9% of the gap (36% at worst), and mostly too high, where guessing mid-gap is 32% off. That passed our mark. The tests of the method as it's run here weren't blind: the calculation, and our rules for which values count, were refined after results on those cases had been seen, though nothing was fitted to them."}, "values": {"host_band_gap_eV": 2.04, "stable_charges": [0], "transition_levels": []}}, "DD-RSH-CAM": {"method": {"name": "DD-RSH-CAM supercell at one k-point, with the atoms relaxed from where r²SCAN+rVV10 left them after a search in PBEsol, and corrected for its size, with r²SCAN+rVV10's changes of energy in a larger supercell of 120 atoms at four k-points", "program": "Our DFT code, after the semilocal runs in VASP 6.6.1, with our own scripts for the search, the relaxations and the size correction", "known_error": "As it's run here, against 16 measured levels of s and p elements on a site (13 in Si or Ge), this method was 0.10 eV off on average, or 10% of the gap (42% at worst), and mostly too high, where guessing mid-gap is 31% off. That passed our mark. It gave no value for 2 more. The tests of the method as it's run here weren't blind: the calculation, and our rules for which values count, were refined after results on those cases had been seen, though nothing was fitted to them."}, "values": {"host_band_gap_eV": 2.16, "stable_charges": [0], "transition_levels": []}}}, "agreement": "The functionals r²SCAN+rVV10, HSE06 and DD-RSH-CAM agree that this defect stays neutral, with no donor or acceptor level. These results aren't independent: the hybrids start from r²SCAN+rVV10's structures and spins, or from each other's, and try no other charge, and r²SCAN+rVV10 takes HSE06's band edges.", "formation_energy_from_the_elements_in_mid_gap": {"about": "The guest comes from its element at 0 K, and any atom that it replaces returns to its own, so no compound limits their chemical potentials. The Fermi level is in the middle of HSE06's gap, and each method has its own lowest charge there. The elements have r²SCAN's structures and magnetic orders in each method, but for weak moments and moves worth under 0.05 eV, and any change that r²SCAN found in a larger supercell is added in each. Unless it's noted otherwise, the r²SCAN and rev-vdW-DF2 values are VASP's, shifted by our DFT code's difference from it on single points in r²SCAN. The HSE06 value comes from the same code and supercells as its levels, with no dispersion forces. The rev-vdW-DF2 value comes from single points in VASP on r²SCAN's structures and spins, at each charge within 0.5 eV of the lowest in r²SCAN. HSE06's and rev-vdW-DF2's formation energies haven't been checked against measurements.", "r²SCAN+rVV10": {"program": "VASP, shifted towards our DFT code", "charge": 0, "energy_eV": -0.27}, "HSE06": {"program": "our DFT code", "charge": 0, "energy_eV": -0.23, "by_charge_with_fermi_level_at_valence_band_top_eV": {"0": -0.23}}, "rev-vdW-DF2": {"program": "VASP, shifted towards our DFT code", "charge": 0, "energy_eV": -0.21}, "agreement": {"on_the_sign": "they agree", "spread_eV": 0.06, "spread_as_percent_of_the_mean_size": 25}}, "explaining_quantities": {"about": "These are for the first supercell, and the charges that came out stable, except those whose energy is only an estimate. Each functional relaxes from the last one's structure, and stops once it's predicted to gain under 8 meV more (16 in r²SCAN, after its first step), so distances may be a few hundredths of an Å off its own minimum, or still the last one's. One k-point can split bonds that should be equal, by as much as 6% for a soft centre in a narrow gap, and so a splitting of that size doesn't show a real distortion. A guest's move off its site may be false too. Orbitals are Kohn–Sham ones at the supercell's one k-point, which misses the band edges, and count from that functional's own valence-band top with no correction for the cell's charge, so they aren't transition levels. The nearest atoms needn't all be bonded.", "host_band_edges_on_r²SCAN+rVV10's_structure_with_the_mean_potentials_aligned": {"r²SCAN+rVV10": {"valence_band_top_eV": 0.0, "conduction_band_bottom_eV": 1.48}, "HSE06": {"valence_band_top_eV": -0.25, "conduction_band_bottom_eV": 1.75}}, "host_static_permittivity_in_r²SCAN_principal_values": [7.4, 12.0, 14.9], "r²SCAN+rVV10": {"moments_and_shares": "within VASP's atomic spheres", "nearest_atoms_of_the_replaced_atom_Å": {"Se": [2.4, 2.44, 2.46]}, "by_charge": {"0": {"no_atom_moved_in_this_functional": true, "nearest_atoms_Å": {"Se": [2.58, 2.63, 2.65]}, "guest_off_its_site_Å": 0.17, "largest_move_of_a_host_atom_Å": 0.14, "the_cell's_moment_μB": 0, "highest_filled_orbital": {"eV": -0.14, "percent_on_the_guest": 0}, "lowest_empty_orbital": {"eV": 1.57, "percent_on_the_guest": 2}}}}, "HSE06": {"moments_and_shares": "Hirshfeld's and Voronoi's, in our DFT code", "nearest_atoms_of_the_replaced_atom_Å": {"Se": [2.38, 2.42, 2.44]}, "by_charge": {"0": {"nearest_atoms_Å": {"Se": [2.56, 2.61, 2.62]}, "guest_off_its_site_Å": 0.15, "largest_move_of_a_host_atom_Å": 0.15, "the_cell's_moment_μB": 0, "highest_filled_orbital": {"eV": -0.16, "percent_on_the_guest": 0}, "lowest_empty_orbital": {"eV": 2.16, "percent_on_the_guest": 3}}}}, "DD-RSH-CAM": {"moments_and_shares": "Hirshfeld's and Voronoi's, in our DFT code", "nearest_atoms_of_the_replaced_atom_Å": {"Se": [2.38, 2.42, 2.44]}, "by_charge": {"0": {"no_atom_moved_in_this_functional": true, "nearest_atoms_Å": {"Se": [2.57, 2.61, 2.63]}, "guest_off_its_site_Å": 0.17, "largest_move_of_a_host_atom_Å": 0.14, "the_cell's_moment_μB": 0, "highest_filled_orbital": {"eV": -0.16, "percent_on_the_guest": 0}, "lowest_empty_orbital": {"eV": 2.28, "percent_on_the_guest": 3}}}}}, "structure": {"host": {"relaxed_in": "r²SCAN+rVV10", "relaxed_by": "our DFT code", "cell": {"a": 4.322, "b": 9.996, "c": 12.807, "beta": 109.2}, "sites": [["As", "4e", 0.108, 0.1757, 0.4892], ["As", "4e", 0.3747, 0.1973, 0.7645], ["Se", "4e", 0.1281, 0.6193, 0.5974], ["Se", "4e", 0.3178, 0.0911, 0.3468], ["Se", "4e", 0.4401, 0.702, 0.3782]], "starting_structure": "a measured one from the Crystallography Open Database"}, "defect_in_r²SCAN+rVV10": {"supercell_vectors_Å": [[0.0, 9.996, 0.0], [0.104, 0.0, 12.094], [12.967, 0.0, 0.006]], "the_16_nearest_atoms_from_the_guest_by_charge_Å": {"0": [["Se", -0.61, 2.22, -1.15], ["Se", 1.69, -0.8, -1.85], ["Se", 1.57, 1.39, 1.62], ["As", 0.15, 0.37, 3.32], ["Se", -2.76, -0.69, -1.82], ["Se", -2.83, 1.36, 1.53], ["As", -0.93, -3.43, 0.2], ["Se", 1.88, -2.55, 1.92], ["As", 2.2, 1.36, -2.78], ["As", -2.17, 1.44, -2.82], ["Se", -2.42, -2.55, 1.92], ["As", -4.25, 0.15, -0.08], ["As", 4.41, 0.13, -0.06], ["Se", 3.75, 2.18, -1.1], ["Se", -0.74, 0.41, -4.51], ["Se", -0.26, 4.52, 1.25]]}}}, "notes": {"on all the methods": ["Charges from +2 to −2 were calculated, in a supercell of 60 atoms whose images lie 10.0 Å apart. There, at one mean-value k-point, away from Γ, VASP relaxed 56 defect structures with PBEsol, and then, with r²SCAN+rVV10, the best at each charge that the defect held. A relaxation stops, often at its first step in the second functional, once it is predicted to gain under 4 meV more in the first or 8 meV in the second (16 after its first step), and that gain is counted. One that runs out of steps may have up to 50 meV left. The size correction (after Kumagai and Oba) uses a static permittivity of 7.4 to 14.9 by axis. Of the structures in PBEsol, 16 began from random distortions on the reported site, at charges of 0 and −2. Where PBEsol left other forms near the best there, the lowest few were relaxed in r²SCAN+rVV10 too. Last, one in PBEsol began from the best structure of a nearby charge. That stage, with its finds carried to nearby charges, lowered the first supercell's own state by 0.23 eV at −2. Each of two sites of As had its own search through the charges. The numbers here are for the site As1, on which the defect costs least in r²SCAN+rVV10, to within 0.1 eV, in mid-gap.", "The levels on the other site are only for information, and are from r²SCAN+rVV10's energies in the first supercell, counted from HSE06's valence-band top. On As2 it costs 0.04 eV more in mid-gap, and has no level in the gap.", "An electron that might trap itself beside it wasn't sought.", "Only the nearest neighbours are listed, so longer bonds may be left out.", "An element's sites are numbered in the order in which the structure lists them.", "Every value leaves out spin–orbit coupling, which in r²SCAN+rVV10 hardly changes the host's gap.", "The host was relaxed with its symmetry kept. On a coarser k-mesh that both codes took, VASP's gap with the supercell's PAW files differs from our DFT code's in HSE06 by −0.006 eV (−0.3%), and in DD-RSH-CAM by +0.011 eV (+0.5%).", "DD-RSH-CAM's share of exact exchange comes from the electronic permittivity in r²SCAN, and wasn't made self-consistent. Fitted to the screening in the random-phase approximation on r²SCAN's bands, its inverse range is 1.20 Å⁻¹.", "The search can still miss a lower structure. In 91 settled defects of a random sample, twelve further random starting structures at each charge that they held lowered the least energy at some Fermi level by over 0.1 eV in 11, in r²SCAN's first supercell. The median of those falls was 0.4 eV (17% of the gap), and the largest 1.9 eV. Counting unstable charges too, 27 of 424 states fell by over 0.1 eV. This record's values include no such further random structures.", "At a charge of −2, the stage with random starts replaced the search's earlier state, for a gain of under 0.5 eV. That earlier state didn't go on to any larger supercell or hybrid, where it could be the lower. ", "To scale any error here, 0.1 eV is 5% of this crystal's gap in HSE06. The tests and other runs of ours that the methods' notes cite mostly used earlier builds of the programs."], "on r²SCAN+rVV10": ["Aligned by the mean electrostatic potential, HSE06's valence-band top lies 0.25 eV below r²SCAN+rVV10's, and its conduction-band bottom 0.26 eV above r²SCAN+rVV10's, whose gap is 1.48 eV with the supercell's settings. Unless it is said below, a deep level stays put while those edges move, so its depth changes by that edge's shift.", "With r²SCAN+rVV10, VASP also relaxed the states that are stable or nearly so in a larger supercell, of 120 atoms whose images lie 15.7 Å apart, and corrected them likewise. That changed their energies by −0.01 eV at 0 and 0.00 eV at −2. In that cell they and the perfect crystal were last relaxed with four k-points in place of one, which by itself changed their energies by up to 0.02 eV. The results include those changes, while the structures are the first cell's. Any other charge takes the change of the nearest one that was repeated. Counting from the valence-band top, the first cell alone gave no level in the gap.", "The defect is neutral at every Fermi level, with no level in the gap. No negative state was found to be stable in the gap (though −2 misses by only 0.01 eV).", "At a charge of 0, it has 3 Se at 2.58 to 2.65 Å, where As had 3 Se at 2.39 to 2.45 Å.", "At a charge of −2 it or the atoms near it can rearrange, but the best such structure that was found misses being stable by 0.01 eV where it comes nearest: it has 3 Se at 2.62 to 3.01 Å and 1 As at 2.70 Å, where As had 3 Se at 2.39 to 2.45 Å, and lies 0.4 Å off the site, and 2 Se atoms have moved 0.7 to 0.8 Å away from the defect's site.", "The chemical potentials rest on energies at 0 K in r²SCAN+rVV10, by our DFT code, of the elements, the host and any competing phases, each relaxed within its symmetry and searched for lower magnetic states in small cells. Those phases were picked from lists of known and predicted crystals by earlier calculations and learned potentials' estimates, so one may have been missed. Unmeasured cells that seem to be only the host with a little of the guest weren't counted.", "The formation energy depends only on the difference between the two chemical potentials, and other pairs may give the same."], "on HSE06": ["Our DFT code then relaxed the perfect cell and two of the defect's structures in HSE06, on the same lattice but without dispersion forces. The perfect cell's atoms moved by up to 0.03 Å, which gained 0.11 eV, and the defect's structures were given the same moves beforehand. The valence-band top and the gap of 2.04 eV are HSE06's by our DFT code for the crystal's own cell, whose atoms were relaxed likewise, but on a k-mesh and with its symmetry kept. That widened the gap by 0.04 eV.", "At each structure's end our DFT code searched for a lower electronic state, with the net spin free. The atoms were held in that search, so it can miss a state that is lower only once they have moved. For the states that count it found none more than 0.03 eV lower.", "With r²SCAN+rVV10, VASP also relaxed the states that are stable or nearly so in a larger supercell, of 120 atoms whose images lie 15.7 Å apart, and corrected them likewise. That changed their energies by −0.01 eV at 0 and 0.00 eV at −2. In that cell they and the perfect crystal were last relaxed with four k-points in place of one, which by itself changed their energies by up to 0.02 eV. HSE06 wasn't run in that cell, and its energies at those charges are given the same changes. Any other charge takes the change of the nearest one that was repeated.", "The defect is neutral at every Fermi level, with no level found in the gap. No positive state was found to be stable in the gap. No negative state was found to be stable in the gap (though the crossing (0/−2) lies only 0.05 eV inside the conduction band).", "Counting from the valence-band top, the study from r²SCAN+rVV10's energies, in HSE06's gap of 2.00 eV on r²SCAN's structure, has no level in the gap.", "At a charge of 0, it has 3 Se at 2.56 to 2.62 Å, where As had 3 Se at 2.38 to 2.44 Å.", "At a charge of −2 it can rearrange, but the best such structure that was found misses being stable by 0.11 eV where it comes nearest: it has 3 Se at 2.61 to 3.04 Å and 1 As at 2.67 Å, where As had 3 Se at 2.38 to 2.44 Å, and lies 0.4 Å off the site, and 2 Se atoms have moved 0.7 to 0.9 Å away from the defect's site.", "The defect's own relaxation in HSE06 gained 0.00 eV at 0 and 0.03 eV at −2."], "on DD-RSH-CAM": ["Our DFT code then relaxed the perfect cell and two of the defect's structures in DD-RSH-CAM, on the same lattice but without dispersion forces. The perfect cell's atoms moved by up to 0.03 Å, which gained 0.12 eV, and the defect's structures were given the same moves beforehand. The valence-band top and the gap of 2.16 eV are DD-RSH-CAM's by our DFT code for the crystal's own cell, whose atoms were relaxed likewise, but on a k-mesh and with its symmetry kept. That widened the gap by 0.04 eV. DD-RSH-CAM's share of exact exchange falls from 100% at short range to 11% at long range, which is the inverse of the crystal's electronic permittivity, and is half way between at 0.4 Å.", "At each structure's end our DFT code searched for a lower electronic state, with the net spin free. The atoms were held in that search, so it can miss a state that is lower only once they have moved. For the states that count it found none more than 0.03 eV lower.", "With r²SCAN+rVV10, VASP also relaxed the states that are stable or nearly so in a larger supercell, of 120 atoms whose images lie 15.7 Å apart, and corrected them likewise. That changed their energies by −0.01 eV at 0 and 0.00 eV at −2. In that cell they and the perfect crystal were last relaxed with four k-points in place of one, which by itself changed their energies by up to 0.02 eV. DD-RSH-CAM wasn't run in that cell, and its energies at those charges are given the same changes. Any other charge takes the change of the nearest one that was repeated.", "The defect is neutral at every Fermi level, with no level found in the gap. No positive state was found to be stable in the gap. No negative state was found to be stable in the gap (though −2 misses by under 0.01 eV).", "Counting from the valence-band top, the study from r²SCAN+rVV10's energies, in HSE06's gap of 2.0 eV, has no level in the gap.", "At a charge of 0, it has 3 Se at 2.57 to 2.63 Å, where As had 3 Se at 2.38 to 2.44 Å.", "At a charge of −2 it can rearrange, but the best such structure that was found misses being stable by 0.00 eV where it comes nearest: it has 3 Se at 2.61 to 3.04 Å and 1 As at 2.68 Å, where As had 3 Se at 2.38 to 2.44 Å, and lies 0.4 Å off the site, and 2 Se atoms have moved 0.7 to 0.9 Å away from the defect's site.", "The defect's own relaxation in DD-RSH-CAM gained 0.00 eV at 0 and 0.03 eV at −2."]}, "run_times": ["HSE06 single point, with a search for lower states, in our DFT code (60 atoms): 222 s on 8 vCPUs (AMD EPYC).", "HSE06 relaxation, with a search for lower states, in our DFT code (60 atoms): 16 s on one H200.", "HSE06 band edges of the host in our DFT code (20 atoms): 18 s on 16 vCPUs (AMD EPYC).", "HSE06 relaxation of the host's own cell in our DFT code (20 atoms): 133 s on 8 vCPUs (Intel Xeon).", "HSE06 band edges of the host in our DFT code (20 atoms): 52 s on 8 vCPUs (AMD EPYC).", "HSE06 relaxation, with a search for lower states, in our DFT code, 2 runs (60 atoms): 369 to 398 s each on 8 vCPUs (AMD EPYC, Intel Xeon).", "DD-RSH-CAM single point, with a search for lower states, in our DFT code (60 atoms): 384 s on 8 vCPUs (AMD EPYC).", "DD-RSH-CAM relaxation, with a search for lower states, in our DFT code, 3 runs (60 atoms): 313 to 1,052 s each on 8 vCPUs (AMD EPYC, Intel Xeon).", "DD-RSH-CAM band edges of the host in our DFT code (20 atoms): 24 s on 16 vCPUs (AMD EPYC).", "DD-RSH-CAM relaxation of the host's own cell in our DFT code (20 atoms): 84 s on 8 vCPUs (AMD EPYC).", "DD-RSH-CAM band edges of the host in our DFT code (20 atoms): 127 s on 8 vCPUs (Intel Xeon).", "HSE06 single point of a reference in our DFT code, 2 runs (2 atoms): 18 to 28 s each on 8 vCPUs (AMD EPYC).", "r²SCAN+rVV10 single point, with a search for lower states, in our DFT code, 2 runs (60 atoms): 83 to 90 s each on 8 vCPUs (AMD EPYC, Intel Xeon).", "r²SCAN+rVV10 single point of a reference in our DFT code, 2 runs (2 atoms): 7 to 10 s each on 8 vCPUs (AMD EPYC, Intel Xeon)."]}